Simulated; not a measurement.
{"formula": "IrSF", "space_group": "P3m1", "property": "band gap", "method": {"name": "HSE06, without phonons or spin–orbit coupling, but for the values that name the coupling", "program": "dft", "known_error": "We have no test on such crystals, and in our tests on nine compounds of Pd, Pt or Ir without moments, none an oxide, fluoride or chloride, HSE06 missed the measured gap by 0.3 eV on average, either way."}, "notes": ["In our tests on eight semiconductors of Ru or Ir, HSE06's gaps were 0.3 eV wider than measured on average, and r²SCAN's were the nearer in six.", "The change that spin–orbit coupling makes to the gap is from HSE06 made self-consistent with it."], "structure": {"cell": {"a": 3.35, "c": 4.697}, "sites": [["Ir", "1a", 0, 0, 0], ["S", "1b", "1/3", "2/3", 0.241], ["F", "1c", "2/3", "1/3", 0.7481]], "relaxed_in": "r²SCAN+rVV10", "starting_structure": "a calculated one from the Alexandria database"}, "values": {"band_gap_eV": 2.23, "gap_type": "indirect", "valence_top_at": "Γ", "conduction_bottom_at": "K", "least_direct_gap_eV": 3.16, "least_direct_gap_at": "K", "band_gap_with_spin_orbit_eV": 1.9, "least_direct_gap_with_spin_orbit_eV": 2.64}, "ground_state": {"method": "r²SCAN+rVV10", "program": "dft", "energy_above_hull_meV_per_atom": 23, "band_gap_eV": 1.43, "band_gap_with_spin_orbit_eV": 1.17, "magnetic_order": "none"}, "run_times": {"this_property": ["HSE06 single point with band energies, 2 runs (3 atoms, bands at 3 k-points): 8 s (100 k-points) and 17 s (384 k-points) on 16 vCPUs (AMD EPYC).", "HSE06+SOC single point with band energies (3 atoms, 100 k-points, bands at 3 k-points): 27 s on 16 vCPUs (AMD EPYC).", "Together these used 14 vCPU-minutes."]}}